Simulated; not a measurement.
{"formula": "NbIrZn2", "space_group": "F-43m", "property": "Mössbauer parameters", "of": {"nucleus": "193Ir"}, "method": {"name": "r²SCAN", "program": "dft", "known_error": "In our tests its isomer shifts missed 7 measured ones by 0.12 mm/s on average, of a range of 2.5, but none was in an alloy."}, "notes": ["The parameters are for atoms at rest. They are calculated with harder PAW data than usual. Velocities are for the γ ray of 73 keV.", "The isomer shift is against Ir metal, from the density at the nucleus by a straight line that is fitted to the measured shifts of 7 sites. So few sites make the known error itself unsure, and five of them are complex ions, which we calculated in salts of our own choice.", "The values leave out spin–orbit coupling.", "The remaining notes are on the crystal's structure and ground state.", "In an intermetallic compound, boride, carbide or silicide of a transition metal, the gap in r²SCAN can be too wide as well as too narrow."], "structure": {"cell": {"a": 6.189}, "sites": [["Nb", "4a", 0, 0, 0], ["Ir", "4c", 0.25, 0.25, 0.25], ["Zn", "4b", 0.5, 0.5, 0.5], ["Zn", "4d", 0.75, 0.75, 0.75]], "relaxed_in": "r²SCAN", "starting_structure": "a calculated one from the Open Quantum Materials Database"}, "values": {"sites": {"Ir": {"isomer_shift_mm_per_s": 1.04, "quadrupole_splitting_mm_per_s": 0}}}, "ground_state": {"method": "r²SCAN", "program": "dft", "energy_above_hull_meV_per_atom": 21, "magnetic_order": "none"}, "notes_on_the_results": {"notes": ["By Löwdin's projections, Ir's d orbitals hold 8.14 electrons. These counts move charge from anions to cations, so they compare only between sites with like neighbours, and to about 0.03 electron."]}, "run_times": {"this_property": ["r²SCAN single point with electric field gradients (4 atoms, 9×9×9 k-mesh, 800 eV cutoff): 10 s on 4 vCPUs (AMD EPYC).", "r²SCAN single point (4 atoms, 9×9×9 k-mesh): 5 s on 4 vCPUs (AMD EPYC).", "Together these used 60 vCPU-seconds."]}}